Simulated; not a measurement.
{"formula": "K4Ag3O6", "space_group": "C2/m", "property": "relaxed structure and formation energy", "method": {"name": "r²SCAN", "program": "dft", "known_error": "On oxides and halides in our tests, it missed measured formation enthalpies by 0.07 eV per atom and volumes by 1% on average. Its competing phases and elements may have used any of our builds. Put on one zero, their energies agreed within 0.13 meV per atom in nine of ten, but about one magnetic run in fifty ended in another state."}, "notes": ["A learned potential took the relaxation's first steps, and DFT finished it. No distortion of lower symmetry was looked for, except any that an order of spins or orbitals brings, so the crystal may be unstable against one.", "The hull is built from a list of measured and predicted phases of these elements, in the same method. Most of those were relaxed by a learned potential and then loosely by DFT, which in a few left the potential's cell as it was.", "In our tests the cohesive energies of 22 transition metals missed by 0.4 eV per atom on average, and a compound carries its elements' errors in proportion.", "A label such as K1 counts that element's sites, in the structure's order.", "The formation energy is relative to bcc K, fcc Ag and O₂ molecules.", "Our list of phases has no other structure of this formula, so none was compared.", "Its gap is called direct or indirect in the zone of the magnetic cell, which is twice as large as the crystal's primitive cell and folds its bands.", "r²SCAN can choose the wrong magnetic order, or give one to a crystal that really has none."], "caution": "Some of these results are doubtful; see the notes after them.", "structure": {"cell": {"a": 8.936, "b": 6.246, "c": 8.666, "beta": 93.32}, "sites": [["K", "4i", 0.3242, 0, 0.6261], ["K", "4i", 0.3554, 0, 0.0995], ["Ag", "2a", 0, 0, 0], ["Ag", "4i", 0.0467, 0, 0.3261], ["O", "4h", 0, 0.2087, 0.5], ["O", "8j", 0.0876, 0.2176, 0.1501]], "relaxed_in": "r²SCAN", "before_relaxation": {"source": "a guess, made by putting other elements into another crystal's structure, and relaxing or resizing it with learned potentials", "space_group": "C2/m", "cell": {"a": 8.986, "b": 6.235, "c": 8.547, "beta": 92.04}, "sites": [["K", "4i", 0.3232, 0, 0.6264], ["K", "4i", 0.3531, 0, 0.0996], ["Ag", "2a", 0, 0, 0], ["Ag", "4i", 0.0459, 0, 0.3291], ["O", "4h", 0, 0.2158, 0.5], ["O", "8j", 0.0865, 0.221, 0.1559]]}}, "values": {"formation_energy_eV_per_atom": -0.87, "energy_above_hull_meV_per_atom": 7, "cohesive_energy_eV_per_atom": 3.11, "band_gap_eV": 0.42, "gap_is_direct": false, "least_direct_gap_eV": 0.44, "density_g_per_cm3": 3.96, "volume_Å3_per_atom": 18.57, "magnetic_order": "antiferromagnetic", "kind_of_order_is_decided_in_this_method": true, "net_moment_μB_per_formula_unit": 0.0, "dimensions_of_bonding": 3, "is_polar": false, "nearest_neighbours_Å": {"Ag–O": 2.01, "K–O": 2.68}, "neighbours": {"K1": "6 O (2 at 2.68, 2 at 2.70 and 2 at 3.30 Å)", "K2": "6 O (2 at 2.74, 2 at 2.81 and 2 at 2.86 Å)", "Ag1": "4 O at 2.01 Å and 2 Ag at 2.83 Å [AgO₄ square, angles 85 to 95°]", "Ag2": "4 O (2 at 2.05 and 2 at 2.09 Å) and 1 Ag at 2.83 Å [AgO₄ square, angles 79 to 100°]", "O1": "2 Ag at 2.05 Å (101° apart) and 4 K (2 at 2.68 and 2 at 3.30 Å)", "O2": "2 Ag at 2.01 and 2.09 Å (87° apart) and 4 K at 2.70 to 2.86 Å"}, "shortest_distances_of_other_pairs_Å": {"K–K": 3.19, "K–Ag": 3.24}, "lowest_mixture_of_other_formulas": [{"formula": "K3Ag2O4", "space_group": "Cmcm", "share_of_atoms": 0.692, "formation_energy_eV_per_atom": -0.918, "structure_is_by_analogy": true}, {"formula": "KAgO2", "space_group": "Pmmm", "share_of_atoms": 0.308, "formation_energy_eV_per_atom": -0.784, "structure_is_from": "the Materials Project"}], "energy_above_that_mixture_meV_per_atom": 7}, "notes_on_the_results": {"notes": ["Through its 4 O, each Ag shares edges with 2 Ag. That count leaves out K.", "The relaxed crystal is itself among the listed phases, one built by analogy with a form of K₄Ni₃O₆.", "In r²SCAN, a gap as narrow as this crystal's is often half the real one, or less."]}, "run_times": {"relaxation_and_ground_state": ["The learned potential PET-MAD, first guess at the structure, which DFT may not use (13 atoms): 14 s on 4 vCPUs (AMD EPYC).", "r²SCAN single point, 6 runs (13 atoms): from 15 s (48 k-points, light settings) to 58 s (48 k-points, spin-polarised, light settings) on 4 vCPUs (Intel Xeon), summing to 2.6 min.", "r²SCAN single point, 14 runs (spin-polarised): from 10 s (26 atoms, 24 k-points, light settings) to 46 s (26 atoms, 96 k-points) on 16 vCPUs, summing to 5.5 min.", "r²SCAN relaxation (13 atoms, 180 k-points, spin-polarised, 8 steps): 73 s on 16 vCPUs (Intel Xeon).", "r²SCAN single point with band energies, 2 runs (26 atoms, 96 k-points, spin-polarised): 85 s (bands at 50 k-points) and 2.2 min (bands at 134 k-points) on 16 vCPUs (Intel Xeon).", "Together these used 2.9 vCPU-hours."]}}